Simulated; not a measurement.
{"material": "amorphous SiO₂/largely crystalline HfO₂ with an oxide layer of 75% Yb and 25% Ta", "family": "dipole layers between amorphous silica and largely crystalline hafnia", "design": {"dopant": "Yb", "codopant": "Ta", "share": 25}, "added_cations_1e14_per_cm2": {"Ta": 1.81, "Yb": 5.44}, "method": "Learned potentials made this structure. NEP89 quenched the two films, and PET-MAD relaxed them, and then, with every mass set to 25 u, melted the middle of the stack at 5000 K, held it at 3200 K for 4.5 ps, cooled it to 1400 K in 9 ps and then to 100 K, and relaxed it. r²SCAN in VASP at 420 eV (PAW, Γ point, dipole correction) then relaxed it for up to 12 steps, towards 0.12 eV/Å. Atoms tagged 0 stayed where the potentials put them, and those tagged 2 moved as one body. A threshold shift is the vacuum step of a blank, which is the same stack with a layer of HfO₂, less this stack's. The learned potential is poor for open 4f shells, so it melted Lu in place of Yb, and only the DFT relaxation tells the two apart. There Yb is trivalent, with its 4f electrons held in the core, so their levels are left out of the gap. Our DFT code has no PAW file of Eu, Gd or Yb with 4f in the core, so VASP calculated these cells. The undoped ones are our DFT code's.", "check_against_measurements": "This method missed its check: for six elements, differences between mean shifts were 0.32 V off, where 0.25 was allowed and predicting no change gives 0.44. That supports a large change's direction, and not its size. The other quantities are unchecked. No measured shift was compared for Yb.", "limits": "There is no silicon channel, gate metal or fixed charge, and the layer was put at the interface by hand. The potentials have no explicit long-range electrostatics. PET-MAD's energies favour large dipoles more than r²SCAN's do, so it probably exaggerates differences between layers. The slab's free faces can set its gap. The melt's height is fixed by an assumed volume for each oxide, which the added thickness mostly repeats.", "note": "This is one small glass. Its step scatters from glass to glass by 0.6 to 1.2 V, depending on the layer, so only the mean of many is a prediction. A state's shares are of its weight inside VASP's PAW spheres, and another division would give other shares.", "zero_of_the_shifts": "The blank only adds HfO₂ to HfO₂, which should shift nothing, yet its vacuum step lies 0.26 ± 0.05 V from that of the stack with no layer, for an unknown cause. So the zero of these shifts is unsure by about that much, and those from the blank were mostly more negative than the measured ones.", "threshold_shift_of_all_cells_V": {"mean": 0.003, "standard_error": 0.075, "cells": 128, "mean_from_the_stack_with_no_layer": 0.268}, "r2SCAN": {"vacuum_step_hafnia_less_silica_eV": -3.242, "slab_gap_eV": 0.635, "highest_filled_state_shares": {"Si": 0.02, "O": 0.98, "Hf": 0.0, "Yb": 0.0, "Ta": 0.0}, "lowest_empty_state_shares": {"Si": 0.01, "O": 0.12, "Hf": 0.13, "Yb": 0.01, "Ta": 0.72}, "threshold_shift_V": 1.994, "largest_force_left_eV_per_angstrom": 0.391, "dopants": {"Ta": {"effective_coordination_number": 5.22, "oxygen_bond_angstrom": 1.956, "share_of_its_oxygens_on_Si": 0.36, "share_of_its_oxygens_on_Hf": 0.55}, "Yb": {"effective_coordination_number": 4.64, "oxygen_bond_angstrom": 2.173, "share_of_its_oxygens_on_Si": 0.65, "share_of_its_oxygens_on_Hf": 0.39}}, "Si_O_Si_bridges": 38, "oxygens_on_one_Si": 20, "O_O_bonds": 0}, "structure_from_the_learned_potentials": {"cell_angstrom": [10.5, 10.5, 29.0], "elements": "Si O O O O O O Si O Si O O Si O Si Si O O O O O O O Si O Si Si Si O Si O O Si O Si O O O Si Si O O O O O O Si Si O O O O O O Si Si O O O O O Si Si O O O O Si O Si O Si Hf O O Hf O O Hf Hf Hf O O Hf O O Hf O O O O O O Hf Hf O O Hf O O O O O O O O Hf O O Hf O O Hf Hf O O Hf O O O O O O Hf O Hf O O O Hf O O O Hf Hf Hf Hf O O O O O Hf Hf O O O O Yb Yb O O O O Yb Yb Yb O Ta O O O Yb O O Ta", "tags": "1110101010101110100110010101011000111110100101100001110011010011010000012111122211122211212122121112111211122212212212112221211112122121212122221111111111111111111111", "positions_angstrom": [[8.077, 1.645, 10.58], [9.871, 0.195, 13.315], [0.327, 8.915, 11.925], [4.388, 4.452, 6.135], [1.452, 8.665, 9.587], [7.135, 4.186, 6.068], [2.193, 3.107, 12.07], [8.097, 5.47, 6.443], [2.208, 9.29, 14.791], [2.338, 1.19, 5.879], [6.633, 1.29, 9.873], [5.652, 2.505, 7.512], [5.868, 6.315, 9.111], [7.336, 6.581, 9.802], [1.614, 8.121, 11.132], [0.326, 8.301, 8.504], [6.417, 9.619, 13.391], [5.387, 7.601, 8.113], [7.51, 8.94, 7.046], [9.039, 0.323, 10.865], [4.196, 4.758, 12.504], [2.685, 3.723, 7.847], [7.8, 0.941, 7.636], [10.087, 3.578, 9.055], [9.202, 10.196, 5.49], [2.575, 1.625, 11.362], [0.176, 9.542, 5.822], [3.05, 3.912, 13.199], [9.549, 5.746, 5.742], [2.781, 2.586, 15.704], [9.159, 4.058, 13.726], [5.148, 8.707, 5.851], [6.307, 1.23, 8.284], [0.181, 9.492, 7.436], [10.361, 10.491, 11.781], [5.364, 7.114, 12.932], [0.224, 6.8, 13.946], [4.894, 6.221, 10.408], [8.85, 6.212, 9.308], [5.132, 10.328, 6.107], [7.716, 2.184, 12.088], [1.743, 5.409, 5.907], [5.978, 4.854, 8.349], [8.849, 2.72, 9.717], [0.517, 6.892, 7.714], [3.179, 1.798, 9.837], [5.269, 5.847, 11.946], [0.481, 6.482, 6.14], [0.49, 7.967, 5.354], [2.345, 2.781, 5.422], [3.814, 0.568, 5.562], [1.151, 0.822, 11.351], [9.497, 7.727, 9.33], [0.965, 2.816, 9.537], [2.765, 4.144, 6.277], [6.256, 7.944, 6.782], [9.793, 5.05, 10.09], [6.688, 4.967, 11.964], [8.501, 5.274, 8.019], [2.983, 8.575, 11.785], [6.557, 0.323, 5.444], [7.849, 10.387, 6.375], [3.221, 8.796, 15.937], [8.685, 9.372, 15.624], [1.267, 0.123, 5.25], [10.256, 3.692, 7.509], [5.297, 0.058, 7.733], [2.272, 2.344, 8.592], [1.971, 1.234, 7.463], [5.749, 4.013, 6.958], [7.004, 6.656, 6.163], [7.527, 5.51, 16.804], [10.054, 2.322, 23.315], [4.21, 5.556, 19.218], [7.298, 0.571, 20.119], [1.269, 6.131, 15.556], [5.136, 7.824, 18.808], [3.656, 4.071, 23.742], [2.213, 7.57, 22.22], [4.804, 5.819, 23.308], [9.862, 3.111, 15.903], [2.194, 0.131, 19.779], [1.78, 5.782, 18.19], [10.052, 5.821, 23.324], [6.054, 5.82, 21.723], [6.096, 0.569, 23.689], [8.543, 0.538, 17.181], [1.222, 2.387, 15.469], [8.904, 7.572, 23.75], [0.264, 7.697, 16.337], [8.907, 0.578, 23.75], [7.811, 6.835, 15.882], [8.905, 4.07, 23.745], [4.802, 9.317, 23.314], [6.353, 9.273, 19.576], [0.803, 9.315, 21.738], [4.905, 0.22, 19.173], [6.254, 2.166, 19.499], [6.006, 5.187, 17.359], [0.847, 4.073, 23.688], [7.262, 7.552, 20.178], [6.843, 1.81, 17.604], [10.048, 0.671, 20.09], [3.331, 9.318, 21.926], [2.042, 7.724, 20.015], [0.108, 4.875, 16.375], [0.377, 5.83, 19.694], [8.583, 2.323, 21.926], [0.847, 0.571, 23.688], [7.469, 7.572, 22.217], [2.996, 7.201, 16.368], [3.655, 7.569, 23.741], [10.054, 9.321, 23.325], [3.007, 4.089, 18.55], [8.582, 9.324, 21.939], [3.328, 5.82, 21.925], [3.245, 7.289, 18.501], [0.81, 2.32, 21.733], [1.805, 4.085, 20.151], [9.791, 4.228, 19.637], [0.802, 5.824, 21.736], [3.334, 2.318, 21.932], [6.096, 4.076, 23.689], [0.223, 2.468, 19.583], [3.656, 0.568, 23.745], [9.037, 7.995, 17.31], [10.028, 7.633, 19.232], [1.905, 2.244, 18.376], [8.114, 6.176, 18.194], [7.47, 0.573, 22.222], [3.052, 9.41, 17.498], [8.581, 5.823, 21.935], [6.095, 7.566, 23.684], [6.293, 5.911, 19.413], [7.467, 4.073, 22.216], [0.437, 9.492, 19.644], [4.802, 2.32, 23.321], [8.04, 4.044, 16.388], [6.056, 2.326, 21.738], [6.908, 4.033, 19.959], [0.846, 7.572, 23.698], [6.057, 9.316, 21.731], [2.218, 4.069, 22.216], [2.219, 0.569, 22.218], [3.645, 2.888, 14.336], [4.37, 2.585, 18.848], [3.571, 1.349, 16.46], [6.368, 4.862, 14.632], [4.189, 9.583, 13.062], [0.32, 5.274, 12.419], [10.106, 9.826, 17.822], [9.751, 2.15, 17.729], [6.542, 2.343, 14.317], [3.265, 3.93, 16.541], [5.845, 3.282, 16.101], [7.788, 0.637, 13.707], [0.081, 8.922, 14.443], [3.655, 0.903, 12.285], [3.308, 0.796, 18.36], [7.518, 9.335, 17.957], [8.732, 1.478, 15.455], [1.94, 4.883, 13.904], [6.398, 7.885, 14.566], [4.692, 8.911, 15.3], [1.328, 6.562, 11.271], [7.313, 3.852, 13.368]]}, "structure_after_r2SCAN": {"cell_angstrom": [10.5, 10.5, 29.0], "elements": "Si O O O O O O Si O Si O O Si O Si Si O O O O O O O Si O Si Si Si O Si O O Si O Si O O O Si Si O O O O O O Si Si O O O O O O Si Si O O O O O Si Si O O O O Si O Si O Si Hf O O Hf O O Hf Hf Hf O O Hf O O Hf O O O O O O Hf Hf O O Hf O O O O O O O O Hf O O Hf O O Hf Hf O O Hf O O O O O O Hf O Hf O O O Hf O O O Hf Hf Hf Hf O O O O O Hf Hf O O O O Yb Yb O O O O Yb Yb Yb O Ta O O O Yb O O Ta", "tags": "1110101010101110100110010101011000111110100101100001110011010011010000012111122211122211212122121112111211122212212212112221211112122121212122221111111111111111111111", "positions_angstrom": [[8.132, 1.605, 10.471], [9.791, 0.067, 13.213], [0.373, 8.86, 11.845], [4.388, 4.452, 6.135], [1.494, 8.662, 9.538], [7.135, 4.186, 6.068], [2.144, 3.179, 12.004], [8.097, 5.47, 6.443], [2.001, 9.21, 14.614], [2.338, 1.19, 5.879], [6.648, 1.274, 9.862], [5.652, 2.505, 7.512], [5.87, 6.318, 9.1], [7.34, 6.596, 9.79], [1.685, 8.088, 11.057], [0.326, 8.301, 8.504], [6.222, 9.647, 13.236], [5.387, 7.601, 8.113], [7.51, 8.94, 7.046], [9.077, 0.268, 10.74], [4.262, 4.695, 12.451], [2.685, 3.723, 7.847], [7.8, 0.941, 7.636], [10.124, 3.55, 8.96], [9.202, 10.196, 5.49], [2.528, 1.67, 11.329], [0.176, 9.542, 5.822], [3.057, 3.938, 13.131], [9.549, 5.746, 5.742], [2.534, 2.532, 15.51], [9.082, 3.856, 13.734], [5.148, 8.707, 5.851], [6.307, 1.23, 8.284], [0.181, 9.492, 7.436], [10.366, 10.432, 11.704], [5.435, 7.036, 12.966], [0.089, 6.607, 13.778], [4.914, 6.211, 10.409], [8.851, 6.21, 9.298], [5.132, 10.328, 6.107], [7.79, 2.132, 11.987], [1.743, 5.409, 5.907], [5.978, 4.854, 8.349], [8.875, 2.719, 9.639], [0.517, 6.892, 7.714], [3.184, 1.795, 9.833], [5.317, 5.826, 11.929], [0.481, 6.482, 6.14], [0.49, 7.967, 5.354], [2.345, 2.781, 5.422], [3.814, 0.568, 5.562], [1.129, 0.834, 11.359], [9.516, 7.726, 9.352], [0.984, 2.826, 9.562], [2.765, 4.144, 6.277], [6.256, 7.944, 6.782], [9.808, 5.046, 10.075], [6.734, 4.935, 11.902], [8.501, 5.274, 8.019], [3.043, 8.574, 11.694], [6.557, 0.323, 5.444], [7.849, 10.387, 6.375], [3.002, 8.738, 15.771], [8.341, 9.106, 15.308], [1.267, 0.123, 5.25], [10.321, 3.647, 7.436], [5.297, 0.058, 7.733], [2.272, 2.344, 8.592], [1.971, 1.234, 7.463], [5.749, 4.013, 6.958], [7.004, 6.656, 6.163], [7.274, 5.303, 16.563], [9.73, 2.212, 23.044], [3.94, 5.478, 18.984], [7.011, 0.459, 19.873], [1.099, 5.962, 15.436], [4.87, 7.743, 18.519], [3.332, 3.961, 23.471], [1.889, 7.46, 21.949], [4.48, 5.71, 23.037], [9.661, 2.994, 15.659], [1.892, 0.079, 19.602], [1.515, 5.714, 17.966], [9.728, 5.712, 23.053], [5.73, 5.71, 21.452], [5.772, 0.459, 23.418], [8.324, 0.457, 17.045], [1.009, 2.28, 15.15], [8.58, 7.463, 23.48], [0.019, 7.538, 16.153], [8.583, 0.468, 23.479], [7.635, 6.634, 15.676], [8.581, 3.96, 23.474], [4.479, 9.207, 23.043], [6.076, 9.161, 19.304], [0.479, 9.205, 21.468], [4.633, 0.156, 19.002], [5.958, 2.052, 19.273], [5.754, 4.988, 17.15], [0.523, 3.963, 23.417], [6.95, 7.446, 19.925], [6.581, 1.664, 17.403], [9.748, 0.526, 19.788], [3.007, 9.208, 21.655], [1.757, 7.644, 19.778], [-0.075, 4.698, 16.225], [0.072, 5.703, 19.429], [8.259, 2.213, 21.655], [0.523, 0.462, 23.418], [7.145, 7.462, 21.946], [2.785, 7.143, 16.194], [3.332, 7.46, 23.47], [9.73, 9.211, 23.055], [2.725, 4.008, 18.337], [8.258, 9.214, 21.668], [3.004, 5.71, 21.654], [2.981, 7.184, 18.289], [0.486, 2.211, 21.462], [1.501, 4.005, 19.907], [9.508, 4.099, 19.405], [0.478, 5.715, 21.466], [3.01, 2.209, 21.661], [5.773, 3.967, 23.418], [-0.057, 2.343, 19.337], [3.332, 0.458, 23.474], [8.767, 7.84, 17.063], [9.737, 7.522, 19.004], [1.636, 2.163, 18.163], [7.822, 6.042, 17.97], [7.146, 0.463, 21.951], [2.753, 9.367, 17.321], [8.257, 5.713, 21.665], [5.772, 7.456, 23.414], [6.018, 5.789, 19.142], [7.143, 3.963, 21.946], [0.174, 9.367, 19.372], [4.478, 2.21, 23.05], [7.866, 3.832, 16.303], [5.732, 2.216, 21.467], [6.607, 3.921, 19.744], [0.522, 7.462, 23.427], [5.733, 9.206, 21.461], [1.894, 3.96, 21.945], [1.895, 0.459, 21.947], [3.592, 2.888, 14.282], [4.1, 2.522, 18.602], [3.338, 1.315, 16.285], [6.291, 4.659, 14.573], [4.09, 9.652, 13.014], [0.374, 5.174, 12.182], [9.866, 9.677, 17.529], [9.529, 2.015, 17.534], [6.406, 2.181, 14.11], [2.829, 3.912, 16.363], [5.613, 3.05, 15.853], [7.704, 0.525, 13.508], [-0.101, 8.714, 14.253], [3.592, 1.011, 12.313], [3.032, 0.718, 18.165], [7.283, 9.211, 17.724], [8.558, 1.287, 15.316], [1.954, 4.907, 13.822], [6.367, 8.031, 14.546], [4.509, 8.923, 15.232], [1.443, 6.521, 11.203], [7.252, 3.719, 13.253]]}, "run_times": ["melt and quench of 2 cells with the learned potential PET-MAD, 64 runs (166 atoms): 2,061 to 5,567 s each on 4 vCPUs (AMD EPYC, Intel Xeon).", "r²SCAN relaxation in VASP, 128 runs (166 atoms): 935 to 7,889 s each on 16 vCPUs (AMD EPYC, Intel Xeon).", "HSE06 single point in VASP, 4 runs (166 atoms): 1,552 to 1,945 s each on 16 vCPUs (AMD EPYC)."]}